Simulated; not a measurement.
{"guest": "Si", "face": "W(100)", "about": "Si in place of W, from the face inwards. That bears on whether it gathers at the face of a growing film of W, or is buried in it.", "method": "Plane-wave PAW DFT in VASP 6.6.1, with its usual datasets at 450 eV. rev-vdW-DF2 made the structures, from the proposals of the learned potential PET-MAD. RPBE, BEEF-vdW and r²SCAN+rVV10 are single points on those, with all lengths scaled to each one's own lattice. The face is an ideal one, in a small cell with no other defect, and energies are electronic unless they say otherwise. The slab is W56, 9.4 Å thick with its lowest 16 atoms held, in a cell of 0.81 nm² by 23 Å. Its k-mesh is 3×3 for structures and 4×4 shifted for energies, which are extrapolated from a Gaussian smearing of 0.2 eV, and have a dipole correction. The slab's runs have no spin, and each state was tested for a magnet from one start in rev-vdW-DF2. Against rev-vdW-DF2's, lengths are +0.8% in RPBE, +0.5% in BEEF-vdW, -0.1% in r²SCAN+rVV10. The guest is counted from solid Si, and the atom that it replaces from solid W.", "search": "One W atom was replaced in each of 4 of its planes. At each site, PET-MAD relaxed 32 starts up to 1.5 Å off the site, and DFT the lowest one or two that stayed within 2.4 Å of it and left the other atoms on theirs. Any structure in which whole planes of the film had slid was set aside, even if lower, since these values are for the unfaulted film. The guest may be lower between the atoms, on top of the face, or where a neighbour has filled the site, none of which is sought here, and nor is any barrier.", "known_errors": ["Our check against measurements, mostly quoted ones, had only lone atoms in pure metals, with no halogen and only two on a lattice site. It added the interstitials' zero-point energies. For the deepest H's energy against the enthalpy of solution in the bulk, in 14 cases (H), rev-vdW-DF2 was off by a mean 0.11 eV (24% of their mean size), and by 21% in the changes between them, which met our mark. The first figure is 42% in RPBE, 52% in BEEF-vdW and 23% in r²SCAN+rVV10. For the face's state against the deepest, beside the enthalpy of segregation, in 15 cases (C, S, Si and H), rev-vdW-DF2 was off by a mean 0.29 eV (23% of their mean size), and by 56% in the changes between them, which missed our mark. The first figure is 25% in RPBE, 25% in BEEF-vdW and 30% in r²SCAN+rVV10. Those on a lattice site were off by 0.70 eV (50%) and 0.75 eV (79%), against measurements that we had marked beforehand as weak.", "In random samples, the differences between a case's states and tops moved by a mean 0.01 eV (1% of their mean size) and at most 0.10 eV, in 174 cases, with two more k-points each way in rev-vdW-DF2. Lone atoms' formation energies then moved by a mean 0.01 eV (1% of their mean size) and at most 0.14 eV, in 171 cases. The Bader charges' grid wasn't tested.", "Our DFT code, a second code with its own datasets, differed on the energies between states and tops by a mean 0.02 eV (1% of their mean size) and at most 0.14 eV, in 122 cases, and in r²SCAN+rVV10 by a mean 0.02 eV (1% of their mean size) and at most 0.15 eV, in 122 cases. It didn't repeat the formation energies.", "On lattice sites, a larger slab moved those differences in rev-vdW-DF2 by a mean 0.11 eV (13% of their mean size) and at most 0.53 eV, in 18 cases, and the formation energies by a mean 0.09 eV (5% of their mean size) and at most 0.59 eV, in 20 cases.", "Between the atoms, a larger slab moved those differences in rev-vdW-DF2 by a mean 0.08 eV (4% of their mean size) and at most 0.37 eV, in 9 cases, and the formation energies by a mean 0.05 eV (4% of their mean size) and at most 0.20 eV, in 9 cases.", "With three times the starts, on the same potential, 1 of 119 states and 1 of 15 tops were new or over 0.05 eV lower."], "sites": [{"site_under_the_outermost_atoms_Å": 0.0, "the_guest_lies": "in the site", "formation_energy_eV": {"rev-vdW-DF2": -1.6, "RPBE": -1.52, "BEEF-vdW": -1.54, "r²SCAN+rVV10": -1.68, "range": "0.16 eV, 10% of their mean size", "signs": "agree"}, "energy_over_that_at_4.6_Å_eV": {"rev-vdW-DF2": -2.48, "RPBE": -2.4, "BEEF-vdW": -2.45, "r²SCAN+rVV10": -2.59, "range": "0.19 eV, 8% of their mean size", "signs": "agree"}, "in_rev-vdW-DF2": {"move_off_the_site_Å": 0.22, "height_over_the_clean_face's_outermost_atoms_Å": -0.12, "nearest_neighbours_Å": {"W": [2.61, 2.63, 2.63, 2.64, 2.93, 3.09, 3.09]}, "bader_charge_e": -0.39, "largest_move_of_a_film_atom_Å": 0.28, "it_and_its_neighbours_Å": "Si 0.00 0.00 -0.12; W -2.23 0.00 -1.48; W 0.05 2.27 -1.45; W 0.05 -2.27 -1.45; W 2.27 0.00 -1.46; W 0.04 0.00 -3.05; W -2.15 2.21 -0.07; W -2.15 -2.21 -0.07"}}, {"site_under_the_outermost_atoms_Å": 1.5, "the_guest_lies": "in the site", "formation_energy_eV": {"rev-vdW-DF2": 0.45, "RPBE": 0.45, "BEEF-vdW": 0.46, "r²SCAN+rVV10": 0.48, "range": "0.03 eV, 7% of their mean size", "signs": "agree"}, "energy_over_that_at_4.6_Å_eV": {"rev-vdW-DF2": -0.43, "RPBE": -0.44, "BEEF-vdW": -0.44, "r²SCAN+rVV10": -0.43, "range": "0.01 eV, 2% of their mean size", "signs": "agree"}, "in_rev-vdW-DF2": {"move_off_the_site_Å": 0.26, "height_over_the_clean_face's_outermost_atoms_Å": -1.54, "nearest_neighbours_Å": {"W": [2.44, 2.55, 2.7, 2.7, 2.76, 2.76, 2.78, 2.9, 2.93, 2.93]}, "bader_charge_e": -0.17, "largest_move_of_a_film_atom_Å": 0.56, "it_and_its_neighbours_Å": "Si 0.00 0.00 -1.54; W 0.00 2.02 -0.17; W 0.00 -2.04 -3.08; W 2.21 0.46 -0.07; W -2.21 0.46 -0.07; W 2.27 0.28 -3.09; W -2.27 0.28 -3.09; W 0.00 -2.30 0.03; W 0.00 2.47 -3.07; W -2.22 -1.92 -1.46; W 2.22 -1.92 -1.46"}}, {"site_under_the_outermost_atoms_Å": 3.1, "the_guest_lies": "in the site", "formation_energy_eV": {"rev-vdW-DF2": 0.39, "RPBE": 0.41, "BEEF-vdW": 0.43, "r²SCAN+rVV10": 0.41, "range": "0.04 eV, 10% of their mean size", "signs": "agree"}, "energy_over_that_at_4.6_Å_eV": {"rev-vdW-DF2": -0.49, "RPBE": -0.48, "BEEF-vdW": -0.48, "r²SCAN+rVV10": -0.5, "range": "0.02 eV, 4% of their mean size", "signs": "agree"}, "in_rev-vdW-DF2": {"move_off_the_site_Å": 0.06, "height_over_the_clean_face's_outermost_atoms_Å": -3.13, "nearest_neighbours_Å": {"W": [2.68, 2.71, 2.71, 2.74, 2.77, 2.78, 2.78, 2.8, 3.05, 3.08, 3.12, 3.12, 3.21, 3.21]}, "bader_charge_e": -0.24, "largest_move_of_a_film_atom_Å": 0.1, "it_and_its_neighbours_Å": "Si 0.00 0.00 -3.13; W 2.21 0.00 -4.65; W -0.04 2.25 -4.65; W -0.04 -2.25 -4.65; W -2.28 0.00 -4.65; W -2.24 0.00 -1.50; W -0.07 -2.24 -1.50; W -0.07 2.24 -1.50; W 2.26 0.00 -1.48; W 0.17 0.00 -0.09; W -0.04 0.00 -6.21; W 2.18 2.23 -3.08; W 2.19 -2.23 -3.08; W -2.30 2.25 -3.09; W -2.30 -2.25 -3.09"}}, {"site_under_the_outermost_atoms_Å": 4.6, "the_guest_lies": "in the site", "formation_energy_eV": {"rev-vdW-DF2": 0.88, "RPBE": 0.89, "BEEF-vdW": 0.9, "r²SCAN+rVV10": 0.91, "range": "0.03 eV, 3% of their mean size", "signs": "agree"}, "in_rev-vdW-DF2": {"move_off_the_site_Å": 0.01, "height_over_the_clean_face's_outermost_atoms_Å": -4.65, "nearest_neighbours_Å": {"W": [2.72, 2.75, 2.75, 2.75, 2.75, 2.75, 2.75, 2.76, 3.12, 3.14, 3.14, 3.16, 3.17, 3.17]}, "bader_charge_e": -0.29, "largest_move_of_a_film_atom_Å": 0.06, "it_and_its_neighbours_Å": "Si 0.00 0.00 -4.65; W 2.23 0.00 -3.08; W 0.03 2.25 -3.08; W 0.03 -2.25 -3.08; W -2.24 0.00 -6.24; W 0.01 2.25 -6.24; W 0.01 -2.25 -6.24; W -2.26 0.00 -3.08; W 2.25 0.00 -6.24; W -0.03 0.00 -1.53; W -2.22 -2.23 -4.66; W -2.22 2.23 -4.66; W 0.01 0.00 -7.81; W 2.24 -2.23 -4.66; W 2.24 2.23 -4.66"}}], "run_times": ["rev-vdW-DF2 single points on a crystal at several volumes in VASP, 2 runs (1 to 2 atoms): 395 to 403 s each on 16 vCPUs (AMD EPYC).", "RPBE single points on a crystal at several volumes in VASP, 2 runs (1 to 2 atoms): 21 to 23 s each on 16 vCPUs (AMD EPYC).", "BEEF-vdW single points on a crystal at several volumes in VASP, 2 runs (1 to 2 atoms): 228 to 395 s each on 16 vCPUs (AMD EPYC, Intel Xeon).", "r²SCAN+rVV10 single points on a crystal at several volumes in VASP, 2 runs (1 to 2 atoms): 94 to 367 s each on 16 vCPUs (AMD EPYC).", "a search with the learned potential PET-MAD, 5 runs (56 atoms): 33 to 100 s each on 16 vCPUs (AMD EPYC, Intel Xeon).", "rev-vdW-DF2 relaxation of a slab in VASP, with the learned potential PET-MAD choosing the steps, 7 runs (56 atoms): 1,185 to 2,569 s each on 16 vCPUs (AMD EPYC, Intel Xeon).", "rev-vdW-DF2 single point on a slab in VASP, with Bader's charges by critic2, 5 runs (56 atoms): 514 to 1,106 s each on 16 vCPUs (AMD EPYC).", "RPBE, BEEF-vdW and r²SCAN+rVV10 single points on a slab in VASP, 5 runs (56 atoms): 2,744 to 5,602 s each on 16 vCPUs (AMD EPYC, Intel Xeon).", "rev-vdW-DF2 test for spin in VASP, 5 runs (56 atoms): 1,616 to 12,873 s each on 16 vCPUs (AMD EPYC)."]}